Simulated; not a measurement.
{"formula": "CuGaSe2", "space_group": "I-42d", "property": "relaxed structure and ground state", "method": {"name": "r²SCAN+rVV10", "program": "dft", "in_general": "The crystal is relaxed with density functional theory in a plane-wave PAW code, using r²SCAN+rVV10, with spin. That is r²SCAN, a meta-GGA functional, with the nonlocal rVV10 term for dispersion forces. DFT starts from a learned potential's guess (PET-MAD or PET-OMat) where that lies near the starting structure, and from the starting structure too where the guess goes far. A few collinear magnetic orders are tried wherever a moment survives, and the relaxation keeps the starting symmetry unless such an order lowers it. All this is at 0 K, for perfectly ordered crystals, without zero-point energy, spin–orbit coupling or a Hubbard U."}, "values": {"volume_Å3_per_atom": 21.52, "density_g_per_cm3": 5.62, "formation_energy_eV_per_atom": -0.561, "cohesive_energy_eV_per_atom": 3.7, "band_gap_eV": 0.6, "least_direct_gap_eV": 0.6, "magnetic_order": "none"}, "structure": {"cell": {"a": 5.583, "c": 11.045}, "sites": [["Cu", "4a", 0, 0, 0], ["Ga", "4b", 0, 0, 0.5], ["Se", "8d", 0.2458, 0.25, 0.125]], "relaxed_in": "r²SCAN+rVV10", "starting_structure": "a measured one from the Crystallography Open Database", "before_relaxation": {"space_group": "I-42d", "cell": {"a": 5.619, "c": 11.026}, "sites": [["Cu", "4a", 0, 0, 0], ["Ga", "4b", 0, 0, 0.5], ["Se", "8d", 0.2506, 0.25, 0.125]]}}, "measured": ["Measured at 293 K: a = 5.619 Å and c = 11.026 Å (Souilah et al., Journal of Solid State Chemistry, 2010; COD 1563485). The relaxed volume is 1.1% smaller. In the measured cell, the relaxed fractional coordinates put every atom within 0.03 Å of its measured place."], "notes_on_the_results": {"notes": ["Relaxed CuGaSe₂: space group I-42d, 8 atoms in the primitive cell, 21.52 Å³ per atom, 5.62 g/cm³", "Neighbours: Cu has 4 Se at 2.40 Å [CuSe₄ tetrahedron]. Ga has 4 Se at 2.42 Å [GaSe₄ tetrahedron]. Se has 2 Cu at 2.40 Å and 2 Ga at 2.42 Å. The shortest Cu–Cu distance is 3.93 Å, Cu–Ga 3.93 Å and Ga–Ga 3.93 Å.", "Formation energy: −0.561 eV per atom, from fcc Cu (space group Fm-3m), α-Ga (space group Cmce) and trigonal Se (space group P3_121).", "Magnetism: no moments survive from a start with parallel spins.", "Band gap (r²SCAN+rVV10): 0.60 eV, direct, at Γ."]}, "run_times": {"this_calculation": ["r²SCAN+rVV10 single point, 3 runs (8 atoms): from 17 s (256 k-points) to 41 s (75 k-points, spin-polarised) on 4 vCPUs (Intel Xeon), summing to 75 s.", "r²SCAN+rVV10 relaxation (8 atoms, 5×5×5 k-mesh, 4 steps): 2.1 min on 4 vCPUs (Intel Xeon).", "r²SCAN+rVV10 single point with band energies, 2 runs (8 atoms, 147 k-points): 14 s (bands at 3 k-points) and 29 s (bands at 90 k-points) on 4 vCPUs (Intel Xeon).", "Together these used 16 vCPU-minutes."]}}